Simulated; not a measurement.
{"formula": "Ir3Ge2", "space_group": "Cmcm", "property": "plasma frequency and Fermi velocity", "method": {"name": "r²SCAN", "program": "The DFT code and BoltzTraP2 26.3.1", "known_error": "In our tests on 28 metals, its plasma frequencies missed the measured ones by 13% in the median and were mostly too high, most of all in the magnets Fe and FeSn, at 1.7 and 2.6 times the measured."}, "notes": ["BoltzTraP2 interpolated the bands from 306 irreducible k-points. The sums over the Fermi surface are at 300 K, without spin–orbit coupling. The plasma frequency is Drude's, unscreened. All electrons are taken to have one mean free path λ, which isn't calculated. Correlations that make electrons heavier are left out."], "structure": {"cell": {"a": 3.032, "b": 12.616, "c": 7.791}, "sites": [["Ir", "4c", 0, 0.4633, 0.25], ["Ir", "8f", 0, 0.3442, 0.5642], ["Ge", "4a", 0, 0, 0], ["Ge", "4c", 0, 0.2689, 0.25]], "relaxed_in": "r²SCAN", "starting_structure": "a calculated one from the Alexandria database"}, "values": {"plasma_frequency_eV": 3.64, "rms_fermi_velocity_1e5_m_per_s": 5.04, "resistivity_times_mean_free_path_1e-16_ohm_m2": 21.0, "lowest_plasma_frequency_eV": 2.06, "highest_plasma_frequency_eV": 5.47, "resistivity_times_mean_free_path_along_best_axis_1e-16_ohm_m2": 10.1, "resistivity_times_mean_free_path_along_worst_axis_1e-16_ohm_m2": 50.7}, "ground_state": {"method": "r²SCAN", "program": "dft", "energy_above_hull_meV_per_atom": 82, "magnetic_order": "none"}, "notes_on_the_results": {"notes": ["The plasma frequency is 5.47 eV along a, 2.35 along b and 2.06 along c, with a root mean square of 3.64. On their own k-mesh, these sums have 0.30 states per eV and atom at the Fermi level.", "The resistivity times λ is 10.1 × 10⁻¹⁶ Ω m² along a, 42.4 along b and 50.7 along c, with a harmonic mean of 21.0."]}, "run_times": {"this_property": ["r²SCAN single point with band energies, 3 runs (10 atoms, 375 k-points): from 9 s (bands at 96 k-points) to 19 s (bands at 320 k-points) on 16 vCPUs (AMD EPYC), summing to 42 s.", "BoltzTraP2, band interpolation and Boltzmann transport, 2 runs (10 atoms, 7 bands): 6 s (96 irreducible k-points) and 6 s (306 irreducible k-points) on 4 vCPUs (Intel Xeon).", "Together these used 12 vCPU-minutes."]}}